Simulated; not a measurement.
{"formula": "LiBiF6", "space_group": "R-3", "property": "lattice thermal conductivity", "of": {"temperature_K": 300}, "method": {"name": "the phonons' Boltzmann equation with three-phonon, four-phonon and isotope scattering, and wave-like tunnelling between branches, on forces from r²SCAN", "program": "The DFT code, phono3py 4.13 and FourPhonon 1.3, with our own scripts for the force constants", "known_error": "In our test of r²SCAN near 300 K on 7 crystals with such strongly damped phonons, it was typically a factor of 1.4 from the measured value, and mostly too low."}, "notes": ["The crystal is taken as perfectly ordered, and any mixing of its elements on one kind of site, as in a solid solution, would usually lower the conductivity, and greatly if their masses differ widely.", "The conductivity is a mean over directions, for the perfect lattice as it is at 0 K, whether or not that survives to this temperature.", "The force constants were fitted to the forces in 170 randomly displaced supercells, with Born charges found by perturbation theory with r²SCAN.", "The strongest bonds set the cubic forces' share, which says little of a loosely held atom.", "The carriers' medians are weighted by the heat that each mode carries, and that of the free path needn't be the product of the other two. These medians follow whichever modes still carry the heat, so more scattering can raise them.", "Branches are counted from the lowest at each wavevector.", "The phonons' mesh has 1,089 wavevectors, and a listed mode's share of the heat is that of all its equivalent wavevectors together. The modes nearest Γ also stand for the longer waves that the mesh misses, so their shares, and those of the lowest frequencies, depend on the mesh.", "Tunnelling between branches is in the conductivity, and is left out of the shares of the heat and of the medians.", "Wavevectors q are in the reciprocal axes of the conventional cell.", "The vibrations are calculated without spin–orbit coupling, which can shift them with such heavy atoms.", "The remaining notes are on the crystal's structure and ground state.", "The gap of a halide in r²SCAN is typically 25 to 35% too narrow, by our tests."], "caution": "Some of these results are doubtful; see the notes after them.", "structure": {"cell": {"a": 5.113, "c": 14.006}, "sites": [["Li", "3a", 0, 0, 0], ["Bi", "3b", 0, 0, 0.5], ["F", "18f", 0.0001, 0.3627, 0.7505]], "relaxed_in": "r²SCAN", "starting_structure": "a calculated one from the Materials Project"}, "values": {"conductivity_W_per_m_K": 1.8, "conductivity_by_axis_W_per_m_K": {"a": 1.7, "b": 1.7, "c": 2.0}, "isotopically_pure_conductivity_W_per_m_K": 1.8, "conductivity_in_100_nm_grains_W_per_m_K": 1.5, "conductivity_by_axis_within_one_100_nm_grain_W_per_m_K": {"a": 1.5, "b": 1.5, "c": 1.6}, "frequency_below_which_heat_is_carried_in_100_nm_grains_cm-1": {"50%": 44, "90%": 202}, "percent_of_heat_by_the_lowest_three_branches_in_100_nm_grains": 82, "lattice_thermal_diffusivity_mm2_per_s": 0.69, "isochoric_heat_capacity_MJ_per_m3_K": 2.63, "heat_carriers": {"median_free_path_nm": 13, "median_speed_km_per_s": 1.8, "median_lifetime_ps": 6.1, "percent_of_heat_capacity_that_carries_half_the_heat": 1.2}, "frequency_below_which_heat_is_carried_cm-1": {"50%": 37, "90%": 185}, "percent_of_heat_by_frequency_cm-1": {"0 to 25": 22, "25 to 50": 43, "50 to 75": 19, "75 to 100": 1, "100 to 125": 1, "125 to 150": 2, "150 to 175": 2, "175 to 200": 2, "200 to 225": 3, "225 to 250": 2, "over 250": 3}, "percent_of_heat_by_branch": {"1": 30, "2": 31, "3": 24, "4": 0, "5": 0, "6": 2, "7 to 24": 13}, "modes_that_carry_the_most_heat": [{"branch": 2, "at": "q = (1/11, 0, 0)", "equivalent_wavevectors": 6, "frequency_cm-1": 14, "speed_km_per_s": 2.5, "lifetime_ps": 35, "percent_of_heat": 5.2}, {"branch": 3, "at": "q = (0, 0, 1/3)", "equivalent_wavevectors": 2, "frequency_cm-1": 26, "speed_km_per_s": 3.2, "lifetime_ps": 41, "percent_of_heat": 4.3}, {"branch": 3, "at": "q = (1/11, 0, 0)", "equivalent_wavevectors": 6, "frequency_cm-1": 19, "speed_km_per_s": 3.1, "lifetime_ps": 13, "percent_of_heat": 2.8}, {"branch": 2, "at": "q = (0, 1/11, 1/3)", "equivalent_wavevectors": 6, "frequency_cm-1": 19, "speed_km_per_s": 2.1, "lifetime_ps": 28, "percent_of_heat": 2.7}, {"branch": 1, "at": "q = (1/11, 0, 0)", "equivalent_wavevectors": 6, "frequency_cm-1": 13, "speed_km_per_s": 2.2, "lifetime_ps": 20, "percent_of_heat": 2.3}, {"branch": 3, "at": "q = (1/11, 0, 1/3)", "equivalent_wavevectors": 6, "frequency_cm-1": 32, "speed_km_per_s": 3.0, "lifetime_ps": 10, "percent_of_heat": 2.1}, {"branch": 2, "at": "q = (2/11, 0, 0)", "equivalent_wavevectors": 6, "frequency_cm-1": 27, "speed_km_per_s": 2.5, "lifetime_ps": 16, "percent_of_heat": 1.8}, {"branch": 2, "at": "q = (2/11, −1/11, 1/3)", "equivalent_wavevectors": 6, "frequency_cm-1": 28, "speed_km_per_s": 2.3, "lifetime_ps": 18, "percent_of_heat": 1.7}], "heat_capacity_weighted_anharmonic_linewidth_percent_of_frequency": 6.4, "that_linewidth_without_four_phonon_scattering_percent": 4.2, "cubic_forces_at_classical_thermal_displacements_percent_of_harmonic": 20, "four_phonon_percent_of_heat_carrying_phonons_scattering": 14, "tunnelling_percent_of_conductivity": 14}, "ground_state": {"method": "r²SCAN", "program": "dft", "energy_above_hull_meV_per_atom": 0, "magnetic_order": "none"}, "notes_on_the_results": {"notes": ["The conductivity would be 16% higher without four-phonon scattering, and 1% lower in the relaxation-time approximation.", "Our own correction for the longest sound waves, which phono3py's mesh samples poorly, gives 10% of the conductivity.", "The grains' walls are taken to scatter every phonon. The conductivity in grains includes 0.25 W/(m K) of tunnelling, which was calculated again with the walls' scattering added to the modes' widths. The values by axis within one grain include tunnelling.", "Tunnelling isn't calculated again for the mean values without four-phonon scattering and with one isotope of each element, but is held at 0.25 W/(m K).", "By the fitted force constants, the lowest optical mode at Γ is 111 cm⁻¹, with 100% of its kinetic energy on F; and the lowest mode of the waves that double the cell, at q = (0, 1/2, 1), is 49 cm⁻¹, with 71% of its kinetic energy on Bi and 27% on F. A mode can be low because its atoms are heavy, so these shares needn't show which atom is held most loosely.", "At 300 K its phonons are strongly damped. Heat then also shifts their frequencies, which is left out, and can change the value by a third or more.", "A separate calculation of its harmonic spectrum, by frozen waves, found no imaginary mode at its own wavevectors."]}, "run_times": {"this_property": ["Drawing of randomly displaced supercells: 1 s on 4 vCPUs (AMD EPYC).", "r²SCAN single point, 174 runs: from 7 s (24 atoms, 12 k-points) to 25 s (40 atoms, 12 k-points) on 4 vCPUs (AMD EPYC), summing to 40 min.", "r²SCAN DFPT permittivity and Born charges with their ground state (8 atoms, 98 k-points, further k-points of its own for the field's response): 6 s on 16 vCPUs (AMD EPYC).", "phono3py and FourPhonon, phonon Boltzmann transport with three-phonon scattering and randomly sampled four-phonon processes, after a fit of force constants to given forces (8 atoms, 1,089 three-phonon q-points): 3.4 min on 16 vCPUs (AMD EPYC).", "Together these used 3.6 vCPU-hours."]}}